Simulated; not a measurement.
{"formula": "BaYAuTe3", "space_group": "Cmcm", "property": "band gap", "method": {"name": "HSE06, without phonons or spin–orbit coupling, but for the values that name the coupling", "program": "dft", "known_error": "In our tests on 150 semiconductors to which it gave 1 to 4 eV, HSE06 missed the measured gap by 0.3 eV on average, and was up to about 1 eV too narrow in ionic ones."}, "notes": ["HSE06's band edges were sought on its k-mesh, at points where the ground state's bands lie at or near their edges, and where its own levels pointed to a narrower gap. So a place that symmetry doesn't fix is usually taken from those bands, and is only rough.", "The change that spin–orbit coupling makes to the gap is from HSE06 made self-consistent with it.", "In our tests on 16 gaps under 4 eV, HSE06 with the coupling was 0.2 eV narrower than measured on average, and it can be 1 eV narrower in an ionic crystal.", "Coordinates of k are in the reciprocal axes of the conventional cell."], "structure": {"cell": {"a": 4.456, "b": 14.927, "c": 11.406}, "sites": [["Ba", "4c", 0, 0.2424, 0.25], ["Y", "4a", 0, 0, 0], ["Au", "4c", 0, 0.5359, 0.25], ["Te", "4c", 0, 0.9213, 0.25], ["Te", "8f", 0, 0.3597, 0.5506]], "relaxed_in": "r²SCAN+rVV10", "starting_structure": "a calculated one from the Alexandria database"}, "values": {"band_gap_eV": 1.18, "gap_type": "indirect", "valence_top_at": "Γ", "conduction_bottom_at": "zone-boundary point k = (0, 1, 0)", "least_direct_gap_eV": 1.49, "least_direct_gap_at": "near k = (0, 0.5, 0)", "band_gap_with_spin_orbit_eV": 0.97, "least_direct_gap_with_spin_orbit_eV": 1.28}, "ground_state": {"method": "r²SCAN+rVV10", "program": "dft", "energy_above_hull_meV_per_atom": 0, "band_gap_eV": 0.86, "band_gap_with_spin_orbit_eV": 0.69, "magnetic_order": "none"}, "run_times": {"this_property": ["HSE06 single point with band energies, 2 runs (12 atoms, bands at 1 k-point): 19 s (12 k-points) and 43 s (48 k-points) on 16 vCPUs (AMD EPYC).", "HSE06+SOC single point with band energies (12 atoms, 12 k-points, bands at 1 k-point): 98 s on 32 vCPUs (AMD EPYC).", "Together these used 69 vCPU-minutes."]}}